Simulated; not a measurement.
{"formula": "Ga3SiCN3", "space_group": "Pm", "property": "infrared spectrum", "method": {"name": "r²SCAN, from the harmonic vibrations at Γ and the Born charges", "program": "dft", "known_error": "In our tests of r²SCAN on 200 measured infrared and Raman lines of 41 crystals, half of the frequencies were within 1.6% and nine in ten within 7%, soft ones worst, but no intensity was compared with a measurement."}, "notes": ["By symmetry, the optical modes are 14A′ + 7A″, seen in both Raman and infrared spectra.", "Only a few kinds of bond are examined in naming a mode's motion, so it may also stretch others.", "The lines are at their harmonic, transverse frequencies. Stability away from Γ wasn't calculated. Intensities are areas, averaged over directions and for a mole of the formula as it's written. A relative one has the largest as 100. Brackets give the direction of the field that is absorbed. Only the main shares of the kinetic energy are given.", "The remaining notes are on the crystal's structure and ground state.", "The gap in r²SCAN is typically 20 to 30% too narrow, by our tests."], "caution": "Some of these results are doubtful; see the notes after them.", "structure": {"cell": {"a": 5.141, "b": 3.145, "c": 5.457, "beta": 90.33}, "sites": [["Ga", "1a", 0, 0, 0], ["Ga", "1a", 0.4956, 0, 0.6673], ["Ga", "1b", 0.4999, 0.5, 0.1746], ["Si", "1b", 0.9971, 0.5, 0.5007], ["C", "1a", 0.8829, 0, 0.6503], ["N", "1a", 0.3805, 0, 0.0061], ["N", "1b", 0.3446, 0.5, 0.5006], ["N", "1b", 0.8839, 0.5, 0.1908]], "relaxed_in": "r²SCAN", "starting_structure": "a calculated one from the Open Quantum Materials Database"}, "values": {"infrared_active_lines": 21, "strongest_line_cm-1": 551, "its_intensity_km_per_mol": 1423, "total_intensity_km_per_mol": 8370, "highest_polar_longitudinal_frequency_cm-1": 894, "lines": [{"frequency_cm-1": 148, "symmetry": "A″ (∥ b)", "relative_intensity": 0, "raman_active": true, "kinetic_energy": "Ga 91%"}, {"frequency_cm-1": 163, "symmetry": "A′ (⊥ b)", "relative_intensity": 0, "raman_active": true, "kinetic_energy": "Ga 80%"}, {"frequency_cm-1": 163, "symmetry": "A″ (∥ b)", "relative_intensity": 0, "raman_active": true, "kinetic_energy": "Ga 80%"}, {"frequency_cm-1": 205, "symmetry": "A′ (⊥ b)", "relative_intensity": 0, "raman_active": true, "kinetic_energy": "Ga 90%"}, {"frequency_cm-1": 262, "symmetry": "A′ (⊥ b)", "relative_intensity": 0, "raman_active": true, "kinetic_energy": "Ga 89%"}, {"frequency_cm-1": 263, "symmetry": "A″ (∥ b)", "relative_intensity": 3, "raman_active": true, "kinetic_energy": "Si 52%, Ga 29%, C 19%"}, {"frequency_cm-1": 314, "symmetry": "A′ (⊥ b)", "relative_intensity": 0, "raman_active": true, "kinetic_energy": "Ga 98%"}, {"frequency_cm-1": 417, "symmetry": "A′ (⊥ b)", "relative_intensity": 15, "raman_active": true, "kinetic_energy": "Si 42%, Ga 34%, N 18%"}, {"frequency_cm-1": 429, "symmetry": "A′ (⊥ b)", "relative_intensity": 27, "raman_active": true, "kinetic_energy": "Si 39%, Ga 37%, N 18%"}, {"frequency_cm-1": 533, "symmetry": "A″ (∥ b)", "relative_intensity": 1, "raman_active": true, "kinetic_energy": "N 91%"}, {"frequency_cm-1": 547, "symmetry": "A′ (⊥ b)", "relative_intensity": 42, "raman_active": true, "kinetic_energy": "N 84%"}, {"frequency_cm-1": 551, "symmetry": "A″ (∥ b)", "relative_intensity": 100, "raman_active": true, "kinetic_energy": "N 87%"}, {"frequency_cm-1": 566, "symmetry": "A′ (⊥ b)", "relative_intensity": 82, "raman_active": true, "kinetic_energy": "N 85%"}, {"frequency_cm-1": 616, "symmetry": "A″ (∥ b)", "relative_intensity": 10, "raman_active": true, "kinetic_energy": "N 89%"}, {"frequency_cm-1": 638, "symmetry": "A′ (⊥ b)", "relative_intensity": 55, "raman_active": true, "kinetic_energy": "N 74%, C 18%"}, {"frequency_cm-1": 676, "symmetry": "A′ (⊥ b)", "relative_intensity": 30, "raman_active": true, "kinetic_energy": "N 62%, C 28%"}, {"frequency_cm-1": 707, "symmetry": "A′ (⊥ b)", "relative_intensity": 35, "raman_active": true, "kinetic_energy": "N 62%, C 25%"}, {"frequency_cm-1": 748, "symmetry": "A′ (⊥ b)", "relative_intensity": 79, "raman_active": true, "kinetic_energy": "N 48%, Si 35%, C 17%", "motion": "stretches Si–N"}, {"frequency_cm-1": 778, "symmetry": "A′ (⊥ b)", "relative_intensity": 23, "raman_active": true, "kinetic_energy": "N 67%, C 24%", "motion": "stretches Si–N"}, {"frequency_cm-1": 791, "symmetry": "A′ (⊥ b)", "relative_intensity": 10, "raman_active": true, "kinetic_energy": "C 57%, N 37%"}, {"frequency_cm-1": 796, "symmetry": "A″ (∥ b)", "relative_intensity": 74, "raman_active": true, "kinetic_energy": "C 73%, Si 27%", "motion": "stretches Si–C"}]}, "ground_state": {"method": "r²SCAN", "program": "dft", "energy_above_hull_meV_per_atom": 52, "magnetic_order": "none"}, "notes_on_the_results": {"notes": ["The second strongest line, at 566 cm⁻¹, is 82% as strong as the strongest, so a small error could make them change places.", "The Born charges, as means over directions and each element's atoms, are 2.64 for Ga, 3.00 for Si, −2.56 for C and −2.79 for N."]}, "run_times": {"this_property": ["r²SCAN DFPT Γ-point phonons, permittivity and Born charges with their ground state (8 atoms, 90 k-points, further k-points of its own for the field's response): 92 s on 4 vCPUs (Intel Xeon Platinum 8175M)."]}}